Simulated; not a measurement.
{"formula": "Ca3Ni7Pt2", "space_group": "R-3m", "property": "magnetocrystalline anisotropy and orbital moments", "method": {"name": "r²SCAN with spin–orbit coupling, in the projected form, by second variation, summed by tetrahedra, without the spins' canting", "program": "dft", "known_error": "On 20 ferromagnetic metals in our tests, given their measured structures and orders, it had the measured easy direction for 16 and the anisotropy constant within a factor of two for 10, but another order can reverse its sign. r²SCAN has no unique form for spins that can tilt. On 60 random magnets with small cells, in the DFT code but with smearing, older PAW data and coarser k-meshes, the spin–orbit part in its multicollinear form, which we trust less, differed from the projected form's by a median of 21%, and had the other sign for 6."}, "notes": ["With so heavy an element, second variation can be a third off a self-consistent result.", "The anisotropy is for 0 K, and includes the dipolar energy. We haven't tested the orbital moments against measurements.", "An element's sites are numbered as they come in the structure.", "The remaining notes are on the crystal's structure and ground state.", "r²SCAN can give a metal moments that are too large, or that the real one lacks, and can choose the wrong order."], "values": {"anisotropy_constant_MJ_per_m3": 0.78, "anisotropy_energy_meV_per_magnetic_atom": 0.13, "easy_axis": "c", "direction_is_clear_of_the_k_point_error": true, "spin_magnetisation_T": 0.2, "orbital_moments_μB": {"spins along c": {"Ni1": 0.032, "Ni2": 0.039, "Pt": 0.039}, "spins along a": {"Ni1": 0.036, "Ni2": 0.026, "Pt": 0.058}}}, "structure": {"cell": {"a": 5.047, "c": 24.769}, "sites": [["Ca", "3a", 0, 0, 0], ["Ca", "6c", 0, 0, 0.1405], ["Ni", "3b", 0, 0, 0.5], ["Ni", "18h", 0.1647, 0.8353, 0.4179], ["Pt", "6c", 0, 0, 0.3315]], "relaxed_in": "r²SCAN", "starting_structure": "a calculated one from the Open Quantum Materials Database"}, "ground_state": {"method": "r²SCAN", "program": "dft", "energy_above_hull_meV_per_atom": 118, "magnetic_order": "ferromagnetic"}, "notes_on_the_results": {"notes": ["Spin–orbit coupling is added to the collinear state by second variation. In r²SCAN the spin moments within atomic spheres are Ca2 −0.06, Ni1 0.40, Ni2 0.51, Pt 0.16 μB.", "The easy axis is c. Spins at right angles to it, along a, cost 0.126 meV per magnetic atom more, so K = 0.78 MJ/m³, to within about 0.04 from the k-points and how they are summed.", "In meV per magnetic atom, the energy along a less that along c is made of +0.138 from spin–orbit coupling in second variation with smearing, −0.012 from removing the smearing and +0.000 from the dipolar fields between the atoms (without a sample's shape). Half the change in each element's spin–orbit energy is Ca +0.001, Ni +0.012, Pt +0.119. That splits what two elements cause together equally between them, and would add up to the first part if second order were exact.", "Orbital moments are means over a site's atoms, projected on orthogonalised (Löwdin) atomic orbitals, in second variation, and positive where parallel to the atom's spin.", "The anisotropy field 2|K|/M would be 10.0 T and the hardness 5.04, but no field, magnetic hardness or energy product is given as a value where μ₀M is under 0.2 T.", "The dipolar part is summed over the spin density of the run without spin–orbit coupling. It leaves out each atom's field on itself, taking an atom to be all the points that lie nearest to it.", "In its projected form, r²SCAN sees the spin density only along the direction that is being tested, so a tilt of the spins away from that direction has no exchange field. Symmetry lets the spins cant when they lie along some of these directions. The projected form leaves out the energy of that canting, which can exceed the whole anisotropy, and reverse its sign.", "The finest k-mesh has 6,912 points. The directions' energies are summed on it by tetrahedra, which have no smearing but converge more slowly with the k-mesh. The density, the spin and orbital moments and the elements' shares have a Gaussian smearing of 0.1 eV. The PAW data and the cutoff, of 627 eV, are the defaults of the DFT code."]}, "run_times": {"this_property": ["r²SCAN single point (12 atoms, 256 k-points, spin-polarised): 2.2 min on 4 vCPUs (Intel Xeon).", "NumPy and SciPy, dipolar sum over the spin density: 21 s on 4 vCPUs (Intel Xeon).", "r²SCAN single point with force-theorem magnetic anisotropy, continued from the converged state, 2 runs (12 atoms, 256 k-points, spin-polarised): 21 min (2,048-point k-mesh for the non-self-consistent bands) and 39 min (6,912-point k-mesh for the non-self-consistent bands) on 4 vCPUs (Intel Xeon).", "Together these used 4.2 vCPU-hours."]}}